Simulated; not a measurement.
{"formula": "CaNb3O6", "space_group": "Immm", "property": "refractive index and optical absorption", "method": {"name": "r²SCAN by independent particles, moved to HSE06's gap, without excitons, local fields, phonons or spin–orbit coupling", "program": "dft", "known_error": "We have no test on magnets, and in our tests on 54 other crystals with direct gaps over 1.2 eV, it missed the refractive index measured below the gap by 3% on average."}, "notes": ["The onsets share the error of HSE06's gap. We have no test on such magnets, and in our tests on 44 magnetic insulators of 3d metals HSE06 missed the measured gap by 0.7 eV on average.", "The remaining notes are on the crystal's structure and ground state.", "r²SCAN can choose the wrong magnetic order, or give one to a crystal that really has none."], "caution": "Some of these results are doubtful; see the notes after them.", "structure": {"cell": {"a": 6.708, "b": 7.074, "c": 10.276}, "sites": [["Ca", "4e", 0.2474, 0, 0], ["Nb", "4f", 0.3071, 0.5, 0], ["Nb", "8l", 0, 0.2242, 0.2767], ["O", "4i", 0, 0, 0.158], ["O", "4j", 0.5, 0, 0.1594], ["O", "16o", 0.2288, 0.3025, 0.1342]], "relaxed_in": "r²SCAN", "starting_structure": "a calculated one from the Open Quantum Materials Database"}, "values": {"refractive_index_at_long_wavelengths": 4.08, "electronic_permittivity": 16.6, "refractive_index_at_589_nm": 2.39, "refractive_index_at_589_nm_by_polarisation": {"along a": 2.44, "along b": 2.09, "along c": 2.77}, "birefringence_at_long_wavelengths": 1.416, "birefringence_at_589_nm": 0.683, "abbe_number": null, "onset_of_direct_absorption_at_1_per_μm_eV": 0.57, "onset_above_band_gap_eV": 0.1, "onset_of_direct_absorption_at_10_per_μm_eV": 0.72, "direct_absorption_at_589_nm_per_μm": 19, "efficiency_of_an_ideal_solar_cell_0.5_μm_thick_by_direct_absorption_percent": 12.7}, "ground_state": {"method": "r²SCAN", "program": "dft", "energy_above_hull_meV_per_atom": 12, "magnetic_order": "antiferromagnetic"}, "notes_on_the_results": {"notes": ["Every transition is moved up by 0.28 eV, which makes the least direct gap 0.49 eV, as in HSE06. The band gap in HSE06 is 0.47 eV, and without phonons nothing is absorbed between the two.", "The transition across r²SCAN's least direct gap is forbidden or nearly so: its Kane energy 2|p|²/m is under 0.01 eV. The first transition at that point whose mean Kane energy is 1 eV or more lies 0.56 eV higher.", "Some polarisation reaches 1 per μm at 0.55 eV, and at 0.66 eV all of them do, a spread of 0.10 eV. By axis, it is first reached at 0.56 eV along a, 0.57 eV along b and 0.66 eV along c.", "Up to 7 eV, the mean ε₂, smoothed, has peaks of 20 at 0.8 eV, 8.2 at 1.7 eV, 6.5 at 2.8 eV and 6.7 at 6.0 eV.", "Light of 589 nm lies above the direct gap, so the index there is the real part of a complex one, which we haven't tested and which can change fast with the wavelength. The mean index rises by 0.2804 from 656 to 486 nm, for an Abbe number of 5.0, which doesn't count, since the crystal absorbs at or near those wavelengths.", "Sunlight (AM1.5G) offers 66.8 mA/cm² above the band gap of 0.47 eV, of which a film 500 nm thick on a mirror, with no reflection at its front, absorbs 64.1. With only the radiative loss of a perfect absorber with that gap, a film's efficiency would be 12.7%. That is as uncertain as the absorption near the edge.", "The shift exceeds the gap that it corrects, so the strength of the absorption near the edge is uncertain. Where that absorption is strong, the index is uncertain too, even at long wavelengths. In a magnet one shift for all transitions is crude, and those within an ion's own shell, which colour many such crystals, are missing.", "The order of its spins splits polarisations that the given structure makes alike, so the spread of the onsets is unsure, and the birefringence may owe something to that order.", "HSE06 can hold up moments and open a false gap in a compound of a 4d or 5d metal that is really a metal, as many ruthenates and molybdates are.", "The remaining notes are on the crystal's structure and ground state.", "In r²SCAN, a gap as narrow as this crystal's is often half the real one, or less."]}, "run_times": {"this_property": ["HSE06 single point with band energies, 3 runs (40 atoms, 18 k-points, spin-polarised): from 5.5 min to 15 min (both of those: bands at 4 k-points) on 32 vCPUs, summing to 28 min.", "PBEsol+U single point, 2 runs (40 atoms, 9 k-points, spin-polarised): 15 to 42 s each on 4 vCPUs (AMD EPYC).", "PBEsol+U single point (40 atoms, 9 k-points, spin-polarised): 48 s on 16 vCPUs (AMD EPYC).", "PBEsol+U search for the lowest filling of the orbitals (40 atoms, 9 k-points, spin-polarised, light settings): 16 min on 4 vCPUs (AMD EPYC).", "HSE06 single point with band energies, with its SCF unconverged (40 atoms, 18 k-points, bands at 4 k-points, spin-polarised): 4.3 min on 32 vCPUs (Intel Xeon).", "r²SCAN single point with independent-particle optics, 2 runs (40 atoms, 192 k-points, spin-polarised): 70 s (1 k-point for the optics, 126 empty bands) and 90 min (190 empty bands) on 16 vCPUs (AMD EPYC).", "Together these used 43 vCPU-hours."]}}